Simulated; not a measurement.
{"material": "amorphous SiO₂/largely crystalline HfO₂ with an oxide layer of 50% Mg and 50% Zr", "family": "dipole layers between amorphous silica and largely crystalline hafnia", "design": {"dopant": "Zr", "codopant": "Mg", "share": 50}, "added_cations_1e14_per_cm2": {"Mg": 3.63, "Zr": 3.63}, "method": "Learned potentials made this structure. NEP89 quenched the two films, and PET-MAD relaxed them, and then, with every mass set to 25 u, melted the middle of the stack at 5000 K, held it at 3200 K for 4.5 ps, cooled it to 1400 K in 9 ps and then to 100 K, and relaxed it. r²SCAN at 500 eV (PAW, Γ point, dipole correction) then relaxed it for up to 12 steps, towards 0.12 eV/Å. Atoms tagged 0 stayed where the potentials put them, and those tagged 2 moved as one body. The undoped stacks' and crystalline oxides' values were calculated beforehand in the DFT code, with the same PAW files. A threshold shift is the vacuum step of a blank, which is the same stack with a layer of HfO₂, less this stack's.", "check_against_measurements": "This method missed its check: for six elements, differences between mean shifts were 0.32 V off, where 0.25 was allowed and predicting no change gives 0.44. That supports a large change's direction, and not its size. The other quantities are unchecked. No measured shift was compared for Zr.", "limits": "There is no silicon channel, gate metal or fixed charge, and the layer was put at the interface by hand. The potentials have no explicit long-range electrostatics. PET-MAD's energies favour large dipoles more than r²SCAN's do, so it probably exaggerates differences between layers. The slab's free faces can set its gap. The melt's height is fixed by an assumed volume for each oxide, which the added thickness mostly repeats.", "note": "This is one small glass. Its step scatters from glass to glass by 0.6 to 1.2 V, depending on the layer, so only the mean of many is a prediction. A state's shares are as the DFT code divides it among the atoms, and another division would give other shares.", "zero_of_the_shifts": "The blank only adds HfO₂ to HfO₂, which should shift nothing, yet its vacuum step lies 0.26 ± 0.05 V from that of the stack with no layer, for an unknown cause. So the zero of these shifts is unsure by about that much, and those from the blank were mostly more negative than the measured ones. This layer's mean shift is negative from the blank and positive from the stack with no layer, so the calculation doesn't show which way it moves a threshold.", "threshold_shift_of_all_cells_V": {"mean": -0.186, "standard_error": 0.068, "cells": 127, "mean_from_the_stack_with_no_layer": 0.075}, "r2SCAN": {"vacuum_step_hafnia_less_silica_eV": -1.231, "slab_gap_eV": 3.996, "highest_filled_state_shares": {"Si": 0.04, "O": 0.95, "Hf": 0.0, "Zr": 0.0, "Mg": 0.01}, "lowest_empty_state_shares": {"Si": 0.01, "O": 0.43, "Hf": 0.25, "Zr": 0.3, "Mg": 0.01}, "threshold_shift_V": -0.701, "largest_force_left_eV_per_angstrom": 0.108, "dopants": {"Mg": {"effective_coordination_number": 4.14, "oxygen_bond_angstrom": 2.016, "share_of_its_oxygens_on_Si": 0.5, "share_of_its_oxygens_on_Hf": 0.62}, "Zr": {"effective_coordination_number": 4.79, "oxygen_bond_angstrom": 2.06, "share_of_its_oxygens_on_Si": 0.28, "share_of_its_oxygens_on_Hf": 0.83}}, "Si_O_Si_bridges": 41, "oxygens_on_one_Si": 14, "O_O_bonds": 0}, "structure_from_the_learned_potentials": {"cell_angstrom": [10.5, 10.5, 29.0], "elements": "Si O O O O Si Si O O O Si O Si O O Si Si O Si Si O O O O O O O Si O O Si O O O O O O O Si O Si Si O O Si O Si O O O O Si O O O O Si O O O Si O O Si O O Si O O Si Si Si O Hf Hf O O O O O O O O Hf O Hf O O O O O Hf O Hf O Hf O O O O O Hf Hf O O Hf Hf O O O O O Hf Hf O O O O Hf Hf O O O O Hf Hf O O O O Hf Hf O O Hf Hf O Hf Hf O O O Hf O Zr Zr Mg O O Zr O Mg Zr O O O O O O Mg O O Mg O", "tags": "00000101101101110010101010110010110000110110010101101101111000011010010022122212111111222121212112212111221211122211112212211211122222211221221111111111111111111111", "positions_angstrom": [[2.89, 8.423, 6.0], [7.888, 6.806, 6.348], [8.286, 2.009, 7.326], [9.665, 8.575, 5.852], [4.387, 8.602, 5.424], [5.812, 9.314, 16.702], [6.776, 9.222, 8.881], [4.281, 4.032, 9.546], [9.335, 9.088, 12.484], [8.072, 8.752, 8.018], [9.719, 8.208, 11.131], [10.131, 4.924, 10.753], [1.938, 3.24, 7.067], [7.125, 0.082, 9.829], [6.071, 4.029, 12.845], [8.79, 5.606, 10.153], [1.843, 8.073, 8.541], [3.144, 2.26, 6.587], [7.566, 3.742, 12.218], [1.388, 6.0, 6.542], [7.634, 4.796, 10.943], [4.971, 0.527, 5.835], [0.445, 7.239, 11.45], [1.742, 9.541, 5.643], [10.273, 0.968, 11.608], [8.966, 5.626, 8.536], [8.766, 3.982, 13.334], [9.944, 0.138, 12.957], [0.643, 9.047, 8.0], [0.4, 2.81, 6.763], [0.282, 0.37, 10.15], [2.182, 4.626, 6.304], [4.306, 9.313, 11.436], [7.805, 2.236, 11.575], [7.006, 9.18, 5.59], [5.868, 2.868, 6.279], [1.496, 6.551, 8.073], [10.315, 5.756, 6.244], [2.655, 9.21, 11.146], [6.175, 8.158, 9.93], [8.16, 8.385, 6.423], [6.789, 1.036, 11.132], [8.704, 0.503, 13.904], [10.125, 0.452, 6.372], [8.85, 5.644, 6.913], [1.875, 0.027, 10.486], [0.329, 9.528, 6.462], [2.395, 8.101, 10.016], [4.987, 1.571, 8.338], [3.359, 9.634, 14.684], [4.668, 6.6, 11.592], [9.874, 1.693, 7.344], [10.022, 9.416, 10.118], [5.499, 2.024, 10.733], [2.157, 7.042, 5.564], [6.446, 0.169, 12.442], [5.397, 7.966, 11.34], [2.168, 5.381, 10.568], [4.439, 6.937, 14.507], [5.635, 9.435, 7.754], [4.702, 1.822, 6.746], [6.578, 3.609, 8.64], [3.113, 8.473, 7.617], [0.877, 5.677, 11.459], [8.599, 7.18, 10.61], [1.97, 3.516, 8.652], [2.714, 3.929, 10.054], [10.328, 1.296, 8.829], [8.047, 4.34, 6.449], [5.318, 2.841, 9.308], [7.188, 3.207, 7.171], [5.518, 9.542, 6.141], [3.384, 2.157, 21.748], [10.384, 0.686, 23.141], [4.44, 6.416, 16.592], [6.88, 2.156, 21.752], [5.129, 4.644, 23.518], [5.135, 7.085, 23.568], [3.333, 3.629, 17.789], [5.136, 9.893, 23.514], [2.134, 8.678, 12.556], [0.642, 10.479, 14.025], [8.508, 8.453, 19.938], [6.887, 9.525, 19.39], [1.191, 0.535, 16.561], [10.414, 4.308, 19.3], [10.381, 4.684, 21.561], [10.378, 7.408, 21.755], [10.389, 9.936, 21.556], [8.89, 0.366, 16.865], [1.636, 9.891, 23.512], [7.542, 9.328, 13.815], [3.381, 4.685, 21.562], [1.106, 6.458, 16.985], [10.382, 2.159, 21.754], [6.826, 4.481, 19.205], [10.412, 2.371, 18.333], [3.382, 7.406, 21.758], [8.63, 4.644, 23.516], [9.827, 5.802, 15.697], [6.886, 7.404, 21.749], [1.614, 2.54, 17.177], [2.649, 7.819, 14.299], [0.347, 6.273, 19.114], [1.636, 1.832, 23.564], [3.385, 0.686, 23.139], [3.479, 4.832, 19.365], [8.628, 7.088, 23.576], [8.653, 8.41, 15.187], [3.818, 1.433, 13.418], [8.599, 3.475, 19.849], [3.388, 9.93, 21.557], [6.882, 5.938, 23.145], [8.63, 3.274, 22.043], [7.842, 0.722, 19.552], [3.316, 1.02, 18.874], [5.043, 3.422, 19.844], [4.527, 8.348, 16.918], [6.881, 0.688, 23.143], [8.632, 8.524, 22.04], [2.549, 6.024, 15.676], [1.63, 4.64, 23.516], [8.636, 9.897, 23.508], [8.212, 5.64, 18.262], [8.488, 1.785, 18.144], [1.631, 8.522, 22.04], [6.069, 9.709, 15.136], [1.694, 8.745, 19.892], [0.78, 4.463, 17.381], [5.13, 1.837, 23.571], [5.131, 3.276, 22.043], [5.135, 8.522, 22.042], [1.626, 7.083, 23.57], [6.883, 9.934, 21.56], [10.377, 5.936, 23.146], [10.266, 9.724, 15.989], [1.142, 8.12, 15.573], [1.633, 3.274, 22.041], [3.379, 5.936, 23.148], [10.158, 8.205, 17.501], [8.63, 1.837, 23.57], [6.883, 4.682, 21.561], [10.417, 8.133, 19.462], [5.772, 0.12, 17.694], [8.115, 6.814, 16.6], [10.401, 4.378, 14.408], [3.368, 9.734, 19.608], [1.002, 5.293, 13.045], [6.45, 6.136, 15.93], [4.646, 1.98, 17.973], [3.496, 1.756, 16.257], [4.387, 2.86, 12.267], [2.456, 0.94, 14.736], [1.719, 3.745, 19.912], [6.451, 8.047, 12.646], [6.789, 2.936, 17.865], [7.056, 8.503, 17.472], [5.122, 8.847, 19.924], [2.716, 2.97, 11.306], [5.57, 6.019, 13.216], [2.847, 6.364, 18.154], [5.274, 5.589, 18.436], [4.753, 10.241, 13.37], [1.065, 2.863, 15.177]]}, "structure_after_r2SCAN": {"cell_angstrom": [10.5, 10.5, 29.0], "elements": "Si O O O O Si Si O O O Si O Si O O Si Si O Si Si O O O O O O O Si O O Si O O O O O O O Si O Si Si O O Si O Si O O O O Si O O O O Si O O O Si O O Si O O Si O O Si Si Si O Hf Hf O O O O O O O O Hf O Hf O O O O O Hf O Hf O Hf O O O O O Hf Hf O O Hf Hf O O O O O Hf Hf O O O O Hf Hf O O O O Hf Hf O O O O Hf Hf O O Hf Hf O Hf Hf O O O Hf O Zr Zr Mg O O Zr O Mg Zr O O O O O O Mg O O Mg O", "tags": "00000101101101110010101010110010110000110110010101101101111000011010010022122212111111222121212112212111221211122211112212211211122222211221221111111111111111111111", "positions_angstrom": [[2.89, 8.423, 6.0], [7.888, 6.806, 6.348], [8.286, 2.009, 7.326], [9.665, 8.575, 5.852], [4.387, 8.602, 5.424], [5.396, 9.431, 16.45], [6.776, 9.222, 8.881], [4.261, 4.107, 9.455], [9.249, 9.154, 12.441], [8.072, 8.752, 8.018], [9.813, 8.194, 11.216], [10.135, 4.922, 10.723], [1.938, 3.24, 7.067], [7.1, 0.1, 9.818], [6.023, 4.06, 12.826], [8.799, 5.625, 10.15], [1.843, 8.073, 8.541], [3.144, 2.26, 6.587], [7.523, 3.781, 12.222], [1.388, 6.0, 6.542], [7.634, 4.854, 10.962], [4.971, 0.527, 5.835], [0.442, 7.173, 11.78], [1.742, 9.541, 5.643], [10.304, 1.002, 11.522], [8.966, 5.626, 8.536], [8.693, 3.992, 13.369], [9.827, 0.218, 12.846], [0.643, 9.047, 8.0], [0.4, 2.81, 6.763], [0.343, 0.381, 10.096], [2.182, 4.626, 6.304], [4.267, 9.278, 11.35], [7.758, 2.28, 11.53], [7.006, 9.18, 5.59], [5.868, 2.868, 6.279], [1.496, 6.551, 8.073], [10.315, 5.756, 6.244], [2.642, 9.346, 11.005], [6.193, 8.134, 9.906], [8.16, 8.385, 6.423], [6.717, 1.108, 11.07], [8.55, 0.625, 13.723], [10.125, 0.452, 6.372], [8.85, 5.644, 6.913], [1.975, 0.155, 10.237], [0.329, 9.528, 6.462], [2.306, 8.105, 10.041], [4.987, 1.571, 8.338], [3.098, 9.776, 14.607], [4.688, 6.538, 11.529], [9.874, 1.693, 7.344], [10.218, 9.36, 10.184], [5.442, 2.102, 10.695], [2.157, 7.042, 5.564], [6.258, 0.273, 12.36], [5.356, 7.927, 11.28], [2.137, 5.42, 10.587], [4.053, 7.088, 14.267], [5.635, 9.435, 7.754], [4.702, 1.822, 6.746], [6.578, 3.609, 8.64], [3.113, 8.473, 7.617], [0.854, 5.593, 11.535], [8.714, 7.209, 10.586], [1.97, 3.516, 8.652], [2.713, 3.994, 10.024], [10.328, 1.296, 8.829], [8.047, 4.34, 6.449], [5.276, 2.891, 9.269], [7.188, 3.207, 7.171], [5.518, 9.542, 6.141], [2.882, 2.352, 21.438], [9.882, 0.881, 22.831], [4.038, 6.522, 16.322], [6.378, 2.351, 21.443], [4.627, 4.838, 23.208], [4.633, 7.28, 23.259], [2.998, 3.835, 17.485], [4.634, 10.088, 23.204], [1.951, 9.089, 12.406], [0.448, 10.608, 13.988], [8.02, 8.602, 19.646], [6.405, 9.681, 19.114], [0.924, 0.616, 16.538], [9.894, 4.507, 18.938], [9.879, 4.879, 21.251], [9.876, 7.602, 21.446], [9.887, 10.13, 21.247], [8.517, 0.568, 16.596], [1.134, 10.085, 23.202], [7.344, 9.486, 13.676], [2.879, 4.88, 21.252], [0.706, 6.66, 16.744], [9.88, 2.354, 21.445], [6.394, 4.668, 18.935], [9.934, 2.55, 18.079], [2.88, 7.6, 21.448], [8.128, 4.839, 23.207], [9.478, 6.068, 15.492], [6.384, 7.598, 21.44], [1.307, 2.56, 17.202], [2.309, 8.047, 14.115], [-0.019, 6.432, 18.826], [1.134, 2.027, 23.254], [2.883, 0.881, 22.829], [3.027, 5.015, 19.075], [8.126, 7.283, 23.266], [8.366, 8.562, 15.064], [3.669, 1.528, 13.334], [8.122, 3.628, 19.568], [2.886, 10.125, 21.248], [6.38, 6.132, 22.835], [8.128, 3.469, 21.733], [7.364, 0.881, 19.238], [2.724, 1.356, 18.578], [4.604, 3.606, 19.563], [4.13, 8.442, 16.65], [6.379, 0.883, 22.834], [8.13, 8.718, 21.731], [2.142, 6.184, 15.428], [1.128, 4.835, 23.207], [8.134, 10.092, 23.199], [7.901, 5.735, 18.008], [8.029, 1.958, 17.857], [1.129, 8.716, 21.731], [5.78, 9.827, 14.919], [1.199, 8.956, 19.59], [0.323, 4.581, 16.98], [4.628, 2.032, 23.261], [4.629, 3.471, 21.733], [4.633, 8.717, 21.732], [1.124, 7.277, 23.26], [6.38, 10.128, 21.25], [9.875, 6.131, 22.836], [9.982, 9.931, 15.842], [0.826, 8.315, 15.424], [1.131, 3.469, 21.731], [2.877, 6.13, 22.838], [9.742, 8.38, 17.279], [8.128, 2.031, 23.26], [6.381, 4.876, 21.252], [9.941, 8.268, 19.217], [5.295, 0.245, 17.445], [7.767, 6.968, 16.326], [10.285, 4.424, 14.524], [2.837, 10.003, 19.29], [0.949, 5.043, 13.055], [6.12, 6.261, 15.55], [4.302, 2.171, 17.766], [3.3, 1.902, 16.078], [4.372, 2.945, 12.256], [2.248, 1.128, 14.6], [1.248, 3.908, 19.516], [6.378, 8.079, 12.588], [6.334, 3.123, 17.579], [6.628, 8.627, 17.23], [4.603, 9.073, 19.622], [2.738, 3.021, 11.257], [5.476, 6.107, 13.293], [2.464, 6.537, 17.891], [4.896, 5.779, 18.158], [4.537, 10.314, 13.288], [0.894, 2.829, 15.112]]}, "run_times": ["melt and quench of 2 cells with the learned potential PET-MAD, 64 runs (164 atoms): 2,145 to 4,724 s each on 4 vCPUs (AMD EPYC, Intel Xeon).", "r²SCAN relaxation, 127 runs (164 atoms): 98 to 1,416 s each on 16 vCPUs (AMD EPYC, Intel Xeon).", "HSE06 single point, 4 runs (164 atoms): 370 to 740 s each on 16 vCPUs (AMD EPYC, Intel Xeon)."]}